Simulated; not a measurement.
{"formula": "RhSbO4", "space_group": "Cmmm", "property": "band gap", "method": {"name": "HSE06, without phonons or spin–orbit coupling, but for the values that name the coupling", "program": "dft", "known_error": "In our tests on 13 compounds of Ru, Rh or Os without moments, to which it gave under 2.3 eV, HSE06's gap was always wider than the measured one, by 0.35 eV on average."}, "notes": ["The change that spin–orbit coupling makes to the gap is from HSE06 made self-consistent with it.", "Coordinates of k are in the reciprocal axes of the conventional cell.", "The remaining notes are on the crystal's structure and ground state.", "The ground state's two gaps alone don't show whether spin–orbit coupling has inverted the bands."], "caution": "The crystal's structure or ground state is in some doubt; see the notes after the results.", "values": {"band_gap_eV": 1.03, "gap_type": "direct", "valence_top_at": "zone-boundary point k = (0, 1, 0)", "conduction_bottom_at": "zone-boundary point k = (0, 1, 0)", "least_direct_gap_eV": 1.03, "band_gap_with_spin_orbit_eV": 1.11, "least_direct_gap_with_spin_orbit_eV": 1.11}, "structure": {"cell": {"a": 6.432, "b": 6.557, "c": 3.167}, "sites": [["Rh", "2a", 0, 0, 0], ["Sb", "2c", 0.5, 0, 0.5], ["O", "4h", 0.1959, 0, 0.5], ["O", "4i", 0, 0.3088, 0]], "relaxed_in": "r²SCAN", "starting_structure": "a calculated one from the Alexandria database"}, "ground_state": {"method": "r²SCAN", "program": "dft", "energy_above_hull_meV_per_atom": 34, "band_gap_eV": 0.0, "band_gap_with_spin_orbit_eV": 0.09, "magnetic_order": "none"}, "notes_on_the_results": {"notes": ["The structure was relaxed as a metal's, since r²SCAN leaves it no gap.", "The remaining notes are on the crystal's structure and ground state.", "The crystal lies 34 meV per atom above another structure of this formula, one from the Materials Project in space group I4_1md.", "The ground state's bands, in r²SCAN, touch or overlap only slightly, and that functional can close a real gap."]}, "run_times": {"this_property": ["HSE06 single point with band energies (6 atoms, 216 k-points, bands at 9 k-points): 14 s on 16 vCPUs (Intel Xeon).", "HSE06+SOC single point with band energies (6 atoms, 216 k-points, bands at 1 k-point): 68 s on 16 vCPUs (Intel Xeon).", "Together these used 22 vCPU-minutes."]}}